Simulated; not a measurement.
{"material": "amorphous Hf₉₄Nb₆ oxide", "nominal_atomic_percent": {"Hf": 31.02, "Nb": 1.98, "O": 67.0}, "how_its_cells_were_made": "The learned potential PET-MAD-S 1.6 cooled 6 melts of about 100 atoms (starting temperature 4200 to 4500 K) at 92 to 99 K/ps, with its pressure corrected to DFT's, to 45% of their starting temperature, and then to 300 K in a few ps. VASP, in r²SCAN+rVV10 without spin, then relaxed each glass's atoms and volume at 0 K. Springs kept the hot anions from pairing. So fast a quench leaves more disorder than a real glass has, and the composition may really crystallise or unmix.", "cell": "Number 2 of 6. One cell's values scatter about the glass's.", "atoms_in_the_cell": {"Hf": 31, "Nb": 2, "O": 67}, "structure": {"method": "A learned potential's quench, last relaxed in r²SCAN+rVV10 by our DFT code.", "cubic_cell_side_angstrom": 10.807, "positions_angstrom": {"Hf": [[0.06, 9.05, 5.75], [4.95, 3.9, 4.74], [4.75, 9.87, 8.68], [6.63, 9.28, 0.81], [6.06, 4.92, 7.51], [0.22, 3.39, 6.41], [8.54, 4.39, 4.41], [0.7, 1.35, 0.3], [3.62, 7.38, 5.81], [10.42, 4.25, 1.37], [3.66, 9.6, 1.06], [5.98, 1.77, 10.24], [8.6, 0.76, 8.51], [2.22, 8.22, 8.43], [7.04, 4.71, 1.64], [7.37, 6.91, 9.58], [6.07, 9.81, 4.01], [8.43, 1.54, 1.66], [5.66, 1.29, 6.68], [9.04, 6.09, 7.0], [4.52, 6.44, 0.1], [1.41, 5.35, 8.91], [0.92, 0.4, 8.02], [7.56, 8.97, 6.96], [9.29, 3.79, 9.4], [3.35, 2.84, 8.84], [9.2, 7.67, 2.24], [10.15, 8.62, 9.84], [8.9, 0.72, 5.05], [3.28, 3.75, 1.32], [0.72, 10.01, 2.63]], "Nb": [[2.39, 1.99, 4.63], [1.7, 6.88, 2.78]], "O": [[10.11, 5.16, 5.43], [1.98, 8.66, 5.87], [5.43, 0.66, 4.84], [9.02, 3.39, 2.59], [5.39, 6.04, 9.12], [10.46, 0.06, 9.71], [9.38, 2.69, 5.29], [10.65, 8.75, 1.12], [2.2, 6.47, 7.42], [4.02, 2.41, 0.04], [9.35, 7.88, 6.21], [0.24, 4.49, 10.29], [3.85, 2.47, 5.78], [3.03, 4.71, 10.02], [6.55, 4.13, 3.59], [1.71, 1.73, 9.41], [7.75, 1.02, 6.7], [4.87, 10.66, 10.61], [7.84, 4.98, 8.53], [7.07, 7.13, 7.44], [7.48, 0.28, 0.39], [7.82, 0.89, 3.39], [1.97, 3.76, 7.66], [7.83, 2.4, 9.41], [0.01, 8.17, 3.63], [4.68, 5.49, 5.96], [7.6, 8.84, 2.59], [5.37, 3.34, 8.71], [7.83, 9.69, 5.11], [4.18, 1.14, 8.09], [1.17, 3.37, 4.56], [5.27, 10.24, 2.22], [8.53, 9.51, 8.63], [6.83, 2.76, 1.03], [10.42, 4.8, 7.87], [0.98, 7.24, 9.74], [1.92, 10.72, 0.99], [10.14, 2.25, 8.07], [10.03, 10.75, 6.76], [8.43, 8.09, 0.26], [6.47, 0.51, 8.74], [6.16, 3.23, 6.19], [4.12, 8.19, 7.58], [10.55, 10.54, 4.36], [3.59, 3.19, 3.29], [7.56, 5.23, 5.94], [1.32, 3.03, 1.42], [4.97, 4.79, 1.34], [10.28, 0.58, 1.83], [2.38, 8.62, 2.47], [9.31, 7.02, 8.9], [2.14, 0.5, 3.58], [8.69, 4.85, 0.34], [0.04, 6.04, 2.16], [2.7, 5.89, 1.52], [5.8, 9.91, 6.91], [9.78, 2.47, 0.24], [3.42, 8.32, 10.18], [4.94, 8.02, 1.29], [2.61, 10.2, 8.46], [8.32, 5.94, 2.91], [2.44, 6.33, 4.32], [0.4, 9.06, 7.98], [1.38, 1.49, 6.29], [4.93, 8.33, 4.68], [6.58, 6.35, 0.53], [6.22, 8.6, 9.67]]}}, "density": {"method": "The volume that VASP's r²SCAN+rVV10 gave after the learned potential's quench.", "known_error": "It was 4% from the measured density (root mean square) in 45 oxide glasses and dense films.", "g_per_cm3": 8.93}, "thermal_conductivity": {"method": "Calculated by the harmonic theory of Allen and Feldman, in r²SCAN+rVV10 without spin, by our plane-wave PAW DFT code. That relaxed the cell's atoms again at its volume, to 0.003 eV/Å, and found its force constants by perturbation theory, at 500 eV and Γ. They were interpolated to 4×4×4 wavevectors, with the long-ranged forces of the Born charges. A mode's diffusivity sums its couplings to the others by the heat flux, and we gave that sum's delta function a Gaussian's standard deviation of 1.1 meV, which is four spacings of the lower half of the modes. The modes have Bose–Einstein statistics, and the structure is frozen at every temperature. Anharmonicity, the long free paths of sound waves, any electrons' heat and a film's interfaces are left out.", "known_error": "It usually reads low, and it failed its check on films. For about 55 bulk oxide glasses at room temperature, it gave a median 0.8 of the measured value, and 0.65 to 1.1 for eight in ten. About a quarter of those were measured as diffusivities, which we multiplied by our own heat capacities. For 19 oxide and nitride films the median was 0.8 too, but that range was 0.5 to 1.6, and it predicted the changes between one laboratory's films no better than assuming none. In–Zn and In–Ga–Zn oxides read 0.45 to 0.75, and no oxide of Hf or Zr could be checked. Other temperatures are nearly unchecked, and the cold values can be much lower still, as Si₃N₄'s was at 100 K.", "at_300_k_w_per_m_k": 0.825, "along_x_y_and_z_at_300_k_w_per_m_k": [0.861, 0.805, 0.81], "by_temperature_w_per_m_k": {"100 K": 0.4, "150 K": 0.554, "200 K": 0.673, "250 K": 0.761, "300 K": 0.825, "400 K": 0.907, "500 K": 0.953, "600 K": 0.98}}, "dielectric_response": {"method": "Perturbation theory in r²SCAN+rVV10 by our DFT code, on a shifted 2×2×2 mesh, with the ions' part from the harmonic modes at Γ. One soft mode can dominate that part in a cell.", "known_error": "These weren't themselves checked against measurements. In 356 oxide cells both constants were a median 2% above those of a method in VASP, whose static constant erred by about 25% against measured oxides. That one was 1.6 to 1.8 times too high for five of nine films with much La or Zr, and only 0.4 to 0.6 of the four highest measured constants, those of Nb₂O₅, SrTa₂O₆, LaLuO₃ and a bismuth borate.", "electronic_dielectric_constant": 4.31, "static_dielectric_constant": 17.8, "mean_born_charges_e": {"Hf": 5.02, "Nb": 5.37, "O": -2.48}}, "run_times": ["r²SCAN+rVV10 relaxation, perturbation theory with a field and Allen–Feldman sums in our DFT code (100 atoms): 780 s on 16 vCPUs (AMD EPYC)."]}